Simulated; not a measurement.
{"formula": "Ag4AuO4", "space_group": "I4/m", "property": "optical response and colour of a metal", "method": {"name": "r²SCAN", "program": "dft", "known_error": "In our tests on 21 metals, its reflectance near 633 nm missed the measured one by 4 percentage points in the median, but by 19 to 28 in copper, TiN and AuAl₂, and in an earlier test by 38 in VN."}, "notes": ["The spectrum is that of independent particles, without local fields or spin–orbit coupling. The free electrons' damping isn't calculated, but taken as 0.1 eV. The transitions between bands are smeared by 0.1 eV, and their lifetimes, which would smooth peaks and dips, are left out.", "A reflectance is a flat surface's at normal incidence, and the colour is that of its mirror reflection in daylight. They and ε are means over polarisations. The film is free-standing and has that mean ε, and the sunlight is AM1.5G. The sphere is far smaller than the wavelength, and a value for a range is a mean over photon energy.", "r²SCAN puts the filled d bands of Ag too high, so any transitions from them begin too low, in a true metal by some tenths of an eV.", "The lowest plasmon is taken as the first energy at which ε₁ rises through zero with an ε₂ under 2, or under 5 if that zero is sharp. The strongest peak of energy loss can lie far higher."], "structure": {"cell": {"a": 7.434, "c": 4.446}, "sites": [["Ag", "8h", 0.2255, 0.4208, 0], ["Au", "2a", 0, 0, 0], ["O", "8h", 0.0675, 0.7368, 0]], "relaxed_in": "r²SCAN", "starting_structure": "a calculated one from the Alexandria database"}, "values": {"unscreened_plasma_energy_of_free_electrons_eV": 2.42, "least_unscreened_plasma_energy_over_polarisations_eV": 1.43, "polarisation_of_plasmon_and_onset": "along c", "lowest_plasmon_eV": 1.27, "interband_onset_eV": null, "width_of_clear_window_above_plasmon_eV": 0.22, "reflectance_percent": {"450 nm": 34, "550 nm": 27, "633 nm": 26, "650 nm": 26}, "permittivity_at_633_nm": {"ε1": 7.9, "ε2": 4.3}, "interband_ε2": {"0.5 eV": 4.2, "0.75 eV": 4.3, "1 eV": 3.1, "1.25 eV": 1.2, "1.5 eV": 2.1, "2 eV": 4.3, "3 eV": 8.3, "5 eV": 3.1}, "colour_CIELAB": {"L*": 59, "a*": 1, "b*": -9, "C*": 9}, "sunlight_absorbed_by_an_opaque_piece_percent": 69, "daylight_through_a_10_nm_film_percent": 58, "width_of_hyperbolic_range_eV": 0.09, "absorption_of_a_small_sphere_in_water_um2_per_um3": {"400 to 700 nm": 9.5, "700 to 1350 nm": 9.6}, "mean_interband_ε2_from_800_to_2500_nm": 2.9}, "ground_state": {"method": "r²SCAN", "program": "dft", "energy_above_hull_meV_per_atom": 53, "magnetic_order": "none"}, "notes_on_the_results": {"notes": ["The free electrons' plasma energy is 2.42 eV (1.4 across c and 3.7 along c). The plasmon is given for light polarised along c, where the crystal conducts best. With the transitions between bands, the lowest plasmon lies at 1.27 eV, where that polarisation's ε₁ rises through zero and ε₂, with the free electrons' part, is 1.2. By axis, the lowest plasmons are: none under 8 eV (a zero at 0.70 eV is too damped) across c and 1.27 eV along c.", "Up to 8 eV, the mean ε₂ of the transitions between bands has local peaks of 9.8 at 3.4 eV, 5.7 at 4.6 eV and 4.3 at 5.8 eV. For light polarised along c, the ε₂ of the transitions between bands is already over 1 at 0.3 eV, the lowest energy that is looked at, so no onset is given. But it falls under 1 higher up. Counting only energies below 5 eV, it stays there longest from 0.54 eV, and that stretch ends at 1.49 eV. It stays under 1 from the plasmon up to 1.49 eV, which is a clear window of 0.22 eV.", "At 633 nm, by axis, ε is 9.2 + 5.1i across c and 5.4 + 2.6i along c. Depending on the polarisation, it reflects 29% across c and 19% along c, a contrast of 10 points.", "Between 0.5 and 5 eV, a small sphere of it in water absorbs with its most prominent peak at 1.09 eV, where its cross-section for each volume is 36 μm² per μm³ and ε is −3.6 + 1.3i for the polarisation that absorbs most. By 5 eV that cross-section has risen further, to 58. The sphere's plasmon needs ε₁ near −3.5 and a small ε₂.", "From 1.11 eV to 1.20 eV the crystal is hyperbolic: ε₁ is negative for one polarisation and positive for another, and in both larger in size than ε₂. The loss matters least at 1.16 eV, where ε is 3.6 + 2.1i across c and −2.0 + 1.1i along c. Its lower end is set by the positive ε₁, and just beyond it ε is 2.5 + 2.7i across c. Its upper end is set by the negative ε₁, and just beyond it ε is −1.0 + 1.1i along c."]}, "run_times": {"this_property": ["r²SCAN single point with independent-particle optics (9 atoms, 500 k-points, 250-point k-mesh for the optics, 99 bands, k·p interpolation between the k-points): 40 s on 4 vCPUs (AMD EPYC)."]}}